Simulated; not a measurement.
{"formula": "MoP", "space_group": "P-6m2", "property": "dilute substitutional solute", "of": {"solute": "O", "on_the_site_of": "P"}, "method": {"name": "r²SCAN supercell, relaxed in a fixed cell and corrected for its strain", "program": "dft", "known_error": "In pure non-magnetic metals, plain r²SCAN missed 22 measured heats of solution by 0.13 eV on average and up to 0.5, 32 changes of volume by 0.6 Å³ and up to 3.8, with transition metals' the worst, and 18 bindings with a vacancy by 0.07 eV and up to 0.2, and all three heats at saturation were 0.3 to 0.7 eV too high; no compound was checked."}, "notes": ["One atom of O took the place of one of P in a supercell of 54 atoms that repeats every 9.5 Å, and the atoms were relaxed in the fixed cell."], "values": {"replaces": "P", "heat_of_solution_from_its_element_eV": -0.7, "chemical_potential_of_the_replaced_atom_for_that_heat_from_its_element_eV": -1.42, "heat_of_solution_at_saturation_eV": 2.47, "change_of_volume_Å3_per_solute_atom": -2.4, "strongest_binding_with_a_neighbouring_vacancy_eV": 0.85, "that_vacancy_is_of": "Mo"}, "structure": {"cell": {"a": 3.235, "c": 3.182}, "sites": [["Mo", "1a", 0, 0, 0], ["P", "1d", "1/3", "2/3", 0.5]], "relaxed_in": "r²SCAN", "starting_structure": "a measured one from the Crystallography Open Database"}, "ground_state": {"method": "r²SCAN", "program": "dft", "energy_above_hull_meV_per_atom": 0, "magnetic_order": "none"}, "notes_on_the_results": {"notes": ["Its heat of solution on P is −0.70 eV, counted from O₂ molecules, so dissolving it gives off heat. That is for the growth of the host that favours the solute most, with a chemical potential, counted from the element at 0 K, of −1.42 eV for P, in equilibrium with elemental Mo. At saturation the heat on P is 2.47 eV, with chemical potentials, counted from the elements at 0 K, of −3.16 eV for O and −1.41 eV for P, in equilibrium with solid MoO₂ from the Materials Project and solid Mo₃P from the Materials Project. The higher the heat at saturation, the less dissolves there. The other elements' sites weren't calculated, and may be cheaper.", "Relaxing moves the nearest atoms: 6 Mo by under 0.01 Å on average. The O ends 0.57 Å off the site, and as nearest neighbours has 3 Mo at 2.07 Å. By the cell's stress and the host's bulk modulus, each atom of O would shrink the crystal by 2.4 Å³, or 17% of a mean atom's volume. This state has no moments, and no run started with one on the solute.", "Its binding energy with a vacancy of Mo at 2.45 Å is 0.85 eV, so they attract. There the O, which is on P, moves 0.33 Å away from the empty site. With other neighbours it is 0.26 eV for P at 3.18 Å and −0.07 eV for P at 3.23 Å. Each is counted from the solute and the vacancy in cells of their own, with every cell corrected for its strain. A lone vacancy takes 1.75 eV on P and 2.44 eV on Mo, in the growth for which the heat of solution is given. The vacancies' order may differ at other chemical potentials. No other form of a vacancy was sought, such as one in which another element's atom has moved in or two neighbours have bonded, and that can be much cheaper. A vacancy of Mo is rare on its own, as it takes over 0.3 eV more than the cheapest. But at its best place beside the O it's cheaper than any lone vacancy, and no other there is over 0.3 eV cheaper still, so its binding counts. Some of the cells behind the other figures, with a vacancy of P, have moments that the real crystal may lack, with a net one of up to 1.2 μB. Where a pair has such moments and its lone vacancy has none, its binding may be too high by what they gain.", "No site between the atoms was calculated. Each cell was relaxed again after the O, or a lone vacancy's neighbour, had been pushed 0.3 Å off its place, so that no symmetry could hold it. That lowered the cell's energy by 0.39 eV for the lone O on P and 0.25 eV for the pair with a vacancy of P at 3.23 Å, and the results above are for those forms. A lower form may still have been missed. Zero-point motion and the entropy of vibrations are left out."]}, "run_times": {"this_property": ["Choice of a supercell: 3 s on 16 vCPUs (AMD EPYC).", "r²SCAN single point, 5 runs: from 6 s (2 atoms, 18×18×18 k-mesh) to 12 min (53 atoms, 3×3×3 k-mesh, spin-polarised) on 4 vCPUs, summing to 18 min.", "r²SCAN single point, 14 runs: from 40 s (53 atoms, 3×3×3 k-mesh, spin-polarised) to 15 min (53 atoms, 6×6×6 k-mesh) on 16 vCPUs, summing to 36 min.", "r²SCAN relaxation in a fixed cell, 20 runs (3×3×3 k-mesh): from 23 s (54 atoms, 4 steps) to 12 min (53 atoms, spin-polarised, 9 steps) on 16 vCPUs, summing to 38 min.", "r²SCAN relaxation in a fixed cell (54 atoms, 3×3×3 k-mesh, 4 steps): 98 s on 4 vCPUs (Intel Xeon).", "Together these used 21 vCPU-hours.", "Its runs, timed or not, include those on the perfect crystal, but not any shared ones behind its elements' energies and its competing phases."]}}